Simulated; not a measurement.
{"formula": "Sr2Bi2O2Se3", "space_group": "C2/m", "property": "point defect", "of": {"defect": "Ni on Bi's site"}, "method": {"name": "HSE06 supercell at one k-point, with the atoms held where r²SCAN left them after a search in PBEsol, and corrected for its size", "program": "VASP 6.6.1, with our DFT code for the band gap and the permittivities, and pydefect 0.10.1 for the correction", "known_error": "Twelve levels of V to Ni in five semiconductors, none an oxide or halide, lay 0.2 eV too near the valence band on average and up to 0.75."}, "notes": ["Charges from +1 to −3 were calculated, in a supercell of 54 atoms whose images lie 10.2 Å apart. There, at one mean-value k-point, away from Γ, VASP relaxed 31 defect structures with PBEsol, and then, with r²SCAN, the best at each charge that the defect held. A relaxation stops, often at its first step in the second functional, once it is predicted to gain under 4 meV more in the first or 8 meV in the second, and that gain is counted. One that runs out of steps may have up to 50 meV left. The size correction (after Kumagai and Oba) uses a static permittivity of 12 to 83 by axis.", "Only the nearest neighbours are listed, so longer bonds may be left out.", "The remaining notes are on the crystal's structure and ground state.", "Without spin–orbit coupling, the gap in r²SCAN of a compound of Pb, Bi or Po can be far wider than the real one, as it is in PbTe and Bi₂Te₃.", "With spin–orbit coupling a gap in r²SCAN is usually too narrow, so it needn't be nearer the real one than the gap without."], "caution": "Some of these results are doubtful; see the notes after them.", "values": {"host_band_gap_eV": 1.69, "stable_charges": [0, -1, -2], "further_charges_may_be_stable": true, "transition_levels": [{"charges": "0/-1", "above_valence_band_eV": null, "below_conduction_band_eV": null}, {"charges": "-1/-2", "above_valence_band_eV": 1.55, "below_conduction_band_eV": 0.14}]}, "structure": {"cell": {"a": 13.566, "b": 4.101, "c": 9.581, "beta": 123.17}, "sites": [["Sr", "4i", 0.1069, 0, 0.3977], ["Bi", "4i", 0.3086, 0, 0.8624], ["O", "4i", 0.3126, 0, 0.6479], ["Se", "2a", 0, 0, 0], ["Se", "4i", 0.3714, 0, 0.2858]], "relaxed_in": "r²SCAN", "starting_structure": "a measured one from the Crystallography Open Database"}, "ground_state": {"method": "r²SCAN", "program": "our DFT code", "energy_above_hull_meV_per_atom": 0, "magnetic_order": "none"}, "notes_on_the_results": {"notes": ["VASP then ran HSE06 on six of the defect's structures and on the perfect cell, with the atoms held. Those are the states that were stable in r²SCAN or might become so, with any other spin that lay lowest in PBEsol but that neither of the two could hold, and the hybrid hasn't tested any other charge. The valence-band top is the perfect cell's highest level, moved by r²SCAN's step from its k-point to the true top, and the gap of 1.7 eV is HSE06's by our DFT code. These values leave out spin–orbit coupling, which narrows the ground state's gap by 0.45 eV.", "As the Fermi level rises through the gap, the defect's charge goes from 0 to −1, then −2. (0/−1) isn't settled: at a charge of 0, a further hole may well be held like the one before it, but this method can't show by how much. (−1/−2) lies 1.55 eV above the valence-band top and 0.14 eV below the conduction-band bottom. It isn't known whether the defect can turn positive.", "Counting from the valence-band top, the study from r²SCAN's energies, in the same gap, has (0/−1) not settled; (−1/−2) at 1.33 eV.", "At a charge of −1, with two unpaired electrons and 87% of the atoms' spin on one Ni, it has 1 O at 1.86 Å and 3 Se at 2.48 to 2.72 Å, where Bi had 1 O at 2.08 Å and 4 Se at 2.90 to 2.99 Å (of which 1 Se is now 3.33 Å away), and lies 0.5 Å off the site. At a charge of −2, with one unpaired electron and 91% of the atoms' spin on one Ni, it has 1 O at 1.88 Å and 2 Se at 2.34 to 2.44 Å, where Bi had 1 O at 2.08 Å and 4 Se at 2.90 to 2.99 Å (of which 2 Se are now 3.88 to 3.94 Å away), and lies 1.2 Å off the site.", "At a charge of 0, HSE06 leaves a force of 0.8 eV/Å, net of any in the perfect cell, on an atom of a localised state that misses being stable by 0.41 eV, so that state might gain up to some tenths of an eV by relaxing.", "Where Ni has a partly filled d or f shell, its levels are less sure, since its structures and spins come from semilocal functionals, and a hybrid too can misplace such a shell. That near the conduction-band bottom, and at so high a charge, (−1/−2) may not lie in the gap at all, given the error of the correction for the cell's size. Not every starting structure settled in the search for a distortion that traps a hole at a charge of −3, so a lower state at a charge of −2 may have been missed.", "These further numbers aren't settled. By HSE06's own states, at +1, 0, −1, −2 and −3, (0/−1) lies 0.40 eV inside the valence band.", "The remaining notes are on the crystal's structure and ground state.", "The crystal's relaxation began in space group P2_1/c with 18 atoms in the primitive cell, and ended within 0.03 Å of the higher symmetry of space group C2/m."]}, "run_times": {"this_property": ["Our DFT code, r²SCAN single point (9 atoms, 48 k-points): 8 s on 4 vCPUs (AMD EPYC).", "Our DFT code, HSE06 single point with band energies (9 atoms, 81 k-points, bands at 5 k-points): 2.6 min on 16 vCPUs (AMD EPYC).", "Our DFT code, r²SCAN single point with band energies (9 atoms, 108 k-points, bands at 4 k-points): 24 s on 4 vCPUs (AMD EPYC).", "Our DFT code, r²SCAN DFPT Γ-point phonons, permittivity and Born charges with their ground state (9 atoms, 81 k-points, 375-point k-mesh for the density and further k-points of its own for the field's response): 1.9 min on 16 vCPUs (AMD EPYC).", "pydefect, finite-size charge corrections, 43 runs: 2 to 9 s each on 4 vCPUs (AMD EPYC), summing to 2.5 min.", "Its runs, timed or not, include those on the perfect crystal, and the semilocal search for the defect's structures."]}}